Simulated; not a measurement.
{"formula": "Y4Fe3B6", "space_group": "C2/m", "property": "surface energy and work function", "of": {"face": "(1 1 0)", "terminations": ["Y, with 2 B at 0.26 Å and Fe at 0.44 Å beneath it as cut", "Y, with 2 B at 0.26 Å and Y at 0.51 Å beneath it as cut"]}, "method": {"name": "r²SCAN on a slab", "program": "dft", "known_error": "In our r²SCAN tests on four faces of Fe and Ni, work functions were 0.25 to 1.0 eV too low, and Fe's mean surface energy matched measurement; other magnets' are untested."}, "notes": ["The slab was started in the crystal's magnetic order, and no other was tried at the face.", "The surface stress is rough: in our test on one face of a metal, it went from 0.8 to 1.9 N/m with the mesh and the thickness.", "The moments are sizes, for each element's outermost atoms, however deep those lie. Each is within a sphere whose radius is about 0.4 of its atom's shortest bond, so a change in that bond at the face changes the value by that alone.", "The cut breaks 17.8 Y–Fe (3.16 to 3.31 Å), 15.2 Y–B (2.64 to 2.65 Å), 10.2 Y–Y (3.09 to 3.55 Å), 5.1 B–B (1.78 to 1.79 Å) and 5.1 Fe–B (2.17 to 2.18 Å) bonds per nm², for the two new faces together.", "The slab's two sides differ, so its energy and stress are their means, and any pair of numbers is in the order of the terminations.", "The slab is bare and stoichiometric. A learned potential (PET-OMat) chose its cut and starting positions, from which r²SCAN relaxed it, with its middle held. A reconstruction may have been missed, and no other thickness was tried.", "The remaining notes are on the crystal's structure and ground state.", "r²SCAN puts the magnetic metals Cr, Fe and Co too low in energy beside many of their compounds, so one that has been made can seem unstable, most of all where that element is among its competing phases.", "r²SCAN can give a metal moments that are too large, or that the real one lacks, and can choose the wrong order."], "caution": "The crystal's structure or ground state is in some doubt; see the notes after the results.", "structure": {"cell": {"a": 9.312, "b": 5.346, "c": 7.526, "beta": 105.2}, "sites": [["Y", "4i", 0.2244, 0, 0.769], ["Y", "4i", 0.4444, 0, 0.2318], ["Fe", "2a", 0, 0, 0], ["Fe", "4i", 0.1279, 0, 0.3315], ["B", "4h", 0, 0.1679, 0.5], ["B", "8j", 0.1669, 0.334, 0.5013]], "relaxed_in": "r²SCAN", "starting_structure": "a calculated one from the Materials Project", "slab": {"atoms": 78, "thickness_A": 13.8, "surface_cell": {"a": 8.19, "b": 10.19, "gamma": 109.5}}}, "values": {"mean_surface_energy_J_per_m2": 1.82, "work_function_eV": [2.96, 2.67], "mean_tensile_surface_stress_averaged_over_directions_N_per_m": 1.9, "outer_atoms_move_out_from_slab_middle_A": [{"Y": 0.08}, {"Y": 0.31}], "moment_within_spheres_of_topmost_atoms_μB": [{"Fe": 2.59}, {"Fe": 2.12}], "their_moment_within_spheres_in_the_crystal_μB": [{"Fe": 1.89}, {"Fe": 1.89}]}, "ground_state": {"method": "r²SCAN", "program": "dft", "energy_above_hull_meV_per_atom": 75, "magnetic_order": "antiferromagnetic"}, "notes_on_the_results": {"notes": ["Another cut of this face gives 1.89 J/m², as the mean of its two sides.", "Another cut of this face gives 1.92 J/m².", "The remaining notes are on the crystal's structure and ground state.", "The crystal's relaxation began in space group R-3m with 13 atoms in the primitive cell, and didn't keep that symmetry.", "Against the structure on which the magnetic orders were first compared, the lowest one's relaxation strains the crystal by up to 8.2% and shifts atoms by up to 0.31 Å."]}, "run_times": {"this_property": ["The learned potential PET-OMat, first guess at the structure, which DFT may not use (26 atoms): 10 s on 4 vCPUs (AMD EPYC).", "The learned potential PET-OMat, screening and relaxations of candidate slabs, 4 runs: from 1.7 min (at most 96 atoms, 1 face) to 5.2 min (at most 165 atoms, 7 faces) on 16 vCPUs (AMD EPYC), summing to 12 min.", "r²SCAN relaxation in a fixed cell, 6 runs (spin-polarised, cell with vacuum): from 96 s (52 atoms, 28 k-points, 5 steps) to 18 min (78 atoms, 20 k-points, 11 steps) on 16 vCPUs (AMD EPYC), summing to 47 min.", "r²SCAN single point, 9 runs (spin-polarised): from 2.0 min (26 atoms, 594 k-points) to 15 min (78 atoms, 42 k-points, cell with vacuum) on 16 vCPUs (AMD EPYC), summing to 59 min.", "Together these used 31 vCPU-hours.", "These runs were for 6 cuts of its faces together."]}}